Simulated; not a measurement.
{"material": "amorphous Ta₀.₇Sr₀.₃O₂.₀₅ on Ge", "family": "amorphous insulators on silicon, germanium and other cubic channels", "design": {"channel": "Ge", "host": "Ta", "guest": "Sr", "share": 0.3, "nitrogen": 0}, "what": "one periodic stack of amorphous Ta₀.₇Sr₀.₃O₂.₀₅ and Ge(001), with two interfaces", "formula": "Sr12Ta28Ge88O98", "method": "A stack is periodic, with two abrupt interfaces on Ge(001), and has no native oxide, interlayer, hydrogen or fixed charge. The insulator has just enough extra anions to take the electrons of the faces' cut bonds. The insulator was melted and quenched between the faces by the learned potential PET-MAD, with every mass set to 25 u, under restraints that keep the channel whole, its back bonds free of anions, the anions apart and the film unpolarised. Then r²SCAN relaxed it for up to about eight steps at one k-point, with the channel's inner planes held, and lined up the two sides by the potentials at their atoms. The insulator's edges are medians over 6 cells of the glass alone, which PET-MAD quenched and r²SCAN relaxed. They are from PBE0 with 1/ε∞ of exact exchange, in one snapshot of PET-MAD's zero-point and 300 K vibrations. The channel's edges are HSE06's at r²SCAN's lattice, with the valence edge raised as spin–orbit coupling raises r²SCAN's. The code is our DFT code, but for the channel's lattice and spin–orbit shift and the glass's ε∞, which are VASP's.", "check_against_measurements": {"summary": "This method failed its check, against internal photoemission from one group on 12 channels and photoemission from seven groups on silicon. Between channels, a change in the insulator's conduction edge over the channel's valence edge was 0.68 eV off (root mean square), where 0.5 was allowed and predicting no change gives 0.70. A change of insulator was 0.69 eV off for electrons, against 0.64, and 0.87 for holes, against 0.92. Without silica, both were about twice as far off as predicting no change. Against internal photoemission, the conduction edges of insulators other than silica lay 0.5 eV too low on silicon, on average, and 0.5 eV too high on germanium. Barriers for holes were 0.7 eV too high on average, and Al₂O₃'s and HfO₂'s on silicon 0.9 to 2.3 eV too high. Nine of the alloy channels weren't compared, SiGe among them. The channel's gap, which the barrier for electrons subtracts, is unchecked, as are the density, the permittivity and the bonds.", "properties": {}}, "caveats": ["The potential feels no long-range field, and it sets where the ions near the interface end up, and so the interface's dipole. Melting eight pairs again in r²SCAN moved their mean barriers by up to 0.7 eV, and the standard errors leave that out.", "A stack has a gap if r²SCAN gives it over 0.3 eV at its one k-point. The others are averaged in, and the mean is unsound if they are the majority.", "By our own rule, a cell is partly crystallised if its cations' strongest Bragg peak is over half a perfect crystal's. Glassy ones have 0.15 to 0.4 of it, and some lie between.", "The hybrid's gaps of these glasses can miss those of real films by about 2 eV either way. Silica's is 9.9 eV against a measured 8.9 (Afanas'ev and Stesmans, 2000)."], "this_stack": {"electron_barrier_ev": 2.077, "hole_barrier_ev": 3.434, "r2scan_gap_at_one_k_point_ev": 0.94}, "mean_of_all_stacks": {"electron_barrier_ev": 2.226, "hole_barrier_ev": 3.285, "percent_with_a_gap": 100.0}, "partly_crystallised": false, "strongest_bragg_peak_of_the_cations": 0.368, "mean_atom_of_the_channel_faces": {"bonds_to_insulator_anions": 2.188, "bonds_to_insulator_cations": 0.062, "bonds_along_the_face": 0.0, "share_with_under_four_bonds": 0.0}, "largest_force_left_ev_angstrom": 0.176, "quench_ps": 14.4, "structure_from_learned_potential": {"lattice_angstrom": [[11.361, 0.0, 0.0], [0.0, 11.361, 0.0], [0.0, 0.0, 34.142]], "sites_fractional": [["Ge", 0.994, 0.9788, 0.4129], ["Ge", 0.2751, 0.2562, 0.4144], ["Ge", 0.9813, 0.4792, 0.4148], ["Ge", 0.2738, 0.7646, 0.4091], ["Ge", 0.4937, 0.9718, 0.4178], ["Ge", 0.7588, 0.2499, 0.4207], ["Ge", 0.4836, 0.4721, 0.4107], ["Ge", 0.7881, 0.7763, 0.4128], ["Ge", 0.1281, 0.3705, 0.3759], ["Ge", 0.3864, 0.115, 0.3752], ["Ge", 0.1297, 0.8727, 0.3709], ["Ge", 0.3802, 0.6201, 0.3713], ["Ge", 0.6369, 0.3672, 0.3749], ["Ge", 0.8795, 0.1278, 0.3765], ["Ge", 0.6342, 0.8768, 0.3742], ["Ge", 0.8838, 0.6246, 0.373], ["Ge", 0.0027, 0.2489, 0.3338], ["Ge", 0.2527, 0.0035, 0.3326], ["Ge", 0.0029, 0.7497, 0.3314], ["Ge", 0.248, 0.498, 0.3329], ["Ge", 0.5038, 0.2488, 0.3338], ["Ge", 0.7539, 0.0058, 0.3336], ["Ge", 0.5068, 0.7506, 0.333], ["Ge", 0.7504, 0.5024, 0.3335], ["Ge", 0.125, 0.125, 0.2912], ["Ge", 0.375, 0.375, 0.2912], ["Ge", 0.125, 0.625, 0.2912], ["Ge", 0.375, 0.875, 0.2912], ["Ge", 0.625, 0.125, 0.2912], ["Ge", 0.875, 0.375, 0.2912], ["Ge", 0.625, 0.625, 0.2912], ["Ge", 0.875, 0.875, 0.2912], ["Ge", 0.0, 0.0, 0.2496], ["Ge", 0.25, 0.25, 0.2496], ["Ge", 0.0, 0.5, 0.2496], ["Ge", 0.25, 0.75, 0.2496], ["Ge", 0.5, 0.0, 0.2496], ["Ge", 0.75, 0.25, 0.2496], ["Ge", 0.5, 0.5, 0.2496], ["Ge", 0.75, 0.75, 0.2496], ["Ge", 0.125, 0.375, 0.208], ["Ge", 0.375, 0.125, 0.208], ["Ge", 0.125, 0.875, 0.208], ["Ge", 0.375, 0.625, 0.208], ["Ge", 0.625, 0.375, 0.208], ["Ge", 0.875, 0.125, 0.208], ["Ge", 0.625, 0.875, 0.208], ["Ge", 0.875, 0.625, 0.208], ["Ge", 0.0, 0.25, 0.1664], ["Ge", 0.25, 0.0, 0.1664], ["Ge", 0.0, 0.75, 0.1664], ["Ge", 0.25, 0.5, 0.1664], ["Ge", 0.5, 0.25, 0.1664], ["Ge", 0.75, 0.0, 0.1664], ["Ge", 0.5, 0.75, 0.1664], ["Ge", 0.75, 0.5, 0.1664], ["Ge", 0.125, 0.125, 0.1248], ["Ge", 0.375, 0.375, 0.1248], ["Ge", 0.125, 0.625, 0.1248], ["Ge", 0.375, 0.875, 0.1248], ["Ge", 0.625, 0.125, 0.1248], ["Ge", 0.875, 0.375, 0.1248], ["Ge", 0.625, 0.625, 0.1248], ["Ge", 0.875, 0.875, 0.1248], ["Ge", 0.9996, 0.0022, 0.0827], ["Ge", 0.2463, 0.2517, 0.0834], ["Ge", 0.9995, 0.5012, 0.0831], ["Ge", 0.2427, 0.7597, 0.0818], ["Ge", 0.4975, 0.0054, 0.08], ["Ge", 0.7459, 0.2516, 0.0818], ["Ge", 0.4967, 0.5097, 0.0823], ["Ge", 0.7442, 0.7538, 0.0797], ["Ge", 0.1184, 0.372, 0.0425], ["Ge", 0.3695, 0.1374, 0.0392], ["Ge", 0.133, 0.8974, 0.0378], ["Ge", 0.3725, 0.6434, 0.0408], ["Ge", 0.6182, 0.3796, 0.0414], ["Ge", 0.8729, 0.1243, 0.0417], ["Ge", 0.6116, 0.8788, 0.0347], ["Ge", 0.8875, 0.6331, 0.0407], ["Ge", 0.0114, 0.2311, 0.9996], ["Ge", 0.248, 0.0333, 0.9896], ["Ge", 0.9891, 0.7838, 0.9985], ["Ge", 0.253, 0.499, 0.0067], ["Ge", 0.4592, 0.2977, 0.0001], ["Ge", 0.7671, 0.9886, 0.998], ["Ge", 0.4469, 0.792, 0.9907], ["Ge", 0.7476, 0.5117, 0.0036], ["O", 0.2423, 0.7314, 0.9058], ["O", 0.0256, 0.0301, 0.8106], ["Sr", 0.3972, 0.3461, 0.5055], ["Ta", 0.8844, 0.3941, 0.9155], ["O", 0.5426, 0.0799, 0.8078], ["Ta", 0.384, 0.1724, 0.9048], ["Ta", 0.5224, 0.8331, 0.6478], ["O", 0.0524, 0.1181, 0.6145], ["O", 0.644, 0.6307, 0.993], ["Ta", 0.624, 0.6238, 0.4878], ["Ta", 0.6474, 0.1074, 0.4845], ["Ta", 0.6858, 0.7446, 0.8134], ["O", 0.7053, 0.7095, 0.7564], ["Sr", 0.1711, 0.9521, 0.6375], ["O", 0.279, 0.2967, 0.8869], ["Ta", 0.5643, 0.0096, 0.7618], ["Sr", 0.3809, 0.6079, 0.8685], ["O", 0.7391, 0.0045, 0.5125], ["O", 0.5694, 0.6993, 0.8464], ["O", 0.355, 0.0765, 0.8632], ["O", 0.9321, 0.8926, 0.7576], ["O", 0.3816, 0.3649, 0.4289], ["O", 0.5701, 0.4161, 0.8243], ["O", 0.5519, 0.5084, 0.9033], ["O", 0.7404, 0.878, 0.8364], ["O", 0.896, 0.872, 0.436], ["Ta", 0.991, 0.1475, 0.8496], ["O", 0.9048, 0.2785, 0.5605], ["O", 0.8705, 0.3801, 0.4296], ["O", 0.2614, 0.5359, 0.6518], ["Ta", 0.2481, 0.0049, 0.7356], ["Ta", 0.8883, 0.0486, 0.7761], ["O", 0.9944, 0.3067, 0.8821], ["O", 0.026, 0.4018, 0.6656], ["O", 0.5314, 0.1767, 0.513], ["O", 0.5337, 0.72, 0.5157], ["O", 0.1763, 0.5711, 0.9683], ["Sr", 0.5113, 0.4655, 0.6837], ["Ta", 0.4518, 0.1236, 0.6704], ["O", 0.1259, 0.2305, 0.8289], ["O", 0.2389, 0.7028, 0.5336], ["O", 0.9259, 0.7191, 0.7045], ["O", 0.5213, 0.8495, 0.5964], ["O", 0.9427, 0.1509, 0.7415], ["O", 0.2847, 0.0836, 0.9396], ["O", 0.4899, 0.2554, 0.9507], ["Ta", 0.1347, 0.4426, 0.6312], ["O", 0.5073, 0.2661, 0.659], ["O", 0.7305, 0.2698, 0.9127], ["O", 0.5262, 0.0585, 0.9193], ["O", 0.495, 0.7274, 0.9436], ["O", 0.7276, 0.7118, 0.4555], ["Ta", 0.0491, 0.7969, 0.7343], ["O", 0.47, 0.6682, 0.6539], ["O", 0.019, 0.5369, 0.4608], ["O", 0.3819, 0.8606, 0.4265], ["O", 0.2615, 0.9617, 0.5044], ["Sr", 0.5358, 0.9349, 0.864], ["Ta", 0.3048, 0.5033, 0.7604], ["O", 0.3482, 0.8497, 0.8375], ["O", 0.5345, 0.98, 0.467], ["O", 0.7121, 0.5505, 0.6907], ["O", 0.1044, 0.9537, 0.711], ["O", 0.356, 0.4061, 0.9827], ["O", 0.6759, 0.7944, 0.6722], ["O", 0.8678, 0.8722, 0.9832], ["Ta", 0.367, 0.8033, 0.7878], ["O", 0.9356, 0.3113, 0.9622], ["O", 0.027, 0.0825, 0.5267], ["O", 0.8216, 0.6418, 0.8216], ["O", 0.2237, 0.4738, 0.5012], ["O", 0.3491, 0.6425, 0.7965], ["Ta", 0.2951, 0.2425, 0.5966], ["Ta", 0.1732, 0.0868, 0.4964], ["O", 0.7267, 0.0108, 0.756], ["O", 0.2344, 0.1314, 0.7658], ["O", 0.2066, 0.6986, 0.4496], ["Ta", 0.9844, 0.6292, 0.8254], ["O", 0.032, 0.7187, 0.8679], ["O", 0.339, 0.894, 0.9756], ["O", 0.0381, 0.4774, 0.8273], ["O", 0.0479, 0.686, 0.7785], ["O", 0.0089, 0.0403, 0.8893], ["O", 0.2332, 0.7458, 0.6173], ["Sr", 0.876, 0.873, 0.9073], ["O", 0.6482, 0.1245, 0.4249], ["O", 0.4118, 0.3926, 0.7458], ["O", 0.5178, 0.253, 0.8761], ["O", 0.5439, 0.8407, 0.7862], ["O", 0.3624, 0.8579, 0.6687], ["O", 0.0721, 0.5719, 0.6012], ["O", 0.5062, 0.1253, 0.7269], ["Ta", 0.1262, 0.7117, 0.575], ["O", 0.5243, 0.519, 0.4589], ["O", 0.7119, 0.5336, 0.5195], ["Sr", 0.2035, 0.9342, 0.888], ["O", 0.2225, 0.1774, 0.5453], ["O", 0.3526, 0.6217, 0.7208], ["Sr", 0.8732, 0.4099, 0.5065], ["O", 0.1355, 0.3384, 0.5836], ["Sr", 0.9165, 0.8929, 0.519], ["O", 0.2768, 0.4265, 0.816], ["O", 0.3635, 0.1027, 0.6174], ["Ta", 0.0387, 0.1992, 0.5693], ["O", 0.8444, 0.1495, 0.8228], ["Sr", 0.4154, 0.2521, 0.8054], ["Ta", 0.1501, 0.6111, 0.4932], ["O", 0.7836, 0.4385, 0.8712], ["Ta", 0.1646, 0.3763, 0.854], ["O", 0.9719, 0.5297, 0.9163], ["Sr", 0.1057, 0.2689, 0.7153], ["O", 0.6548, 0.1698, 0.9955], ["O", 0.0287, 0.7597, 0.948], ["O", 0.75, 0.0238, 0.9456], ["O", 0.288, 0.0919, 0.6897], ["O", 0.0221, 0.6571, 0.5275], ["Ta", 0.1206, 0.6355, 0.9213], ["O", 0.2134, 0.8465, 0.766], ["O", 0.1573, 0.7381, 0.6946], ["O", 0.0474, 0.8523, 0.5776], ["O", 0.556, 0.0003, 0.6606], ["O", 0.247, 0.3083, 0.6453], ["O", 0.4027, 0.9335, 0.7466], ["Ta", 0.6425, 0.1583, 0.9425], ["Sr", 0.451, 0.902, 0.5318], ["Ta", 0.759, 0.6931, 0.7056], ["O", 0.2487, 0.2055, 0.4634], ["O", 0.7552, 0.2447, 0.4736], ["O", 0.4002, 0.3397, 0.5764], ["Ta", 0.6305, 0.626, 0.9369], ["O", 0.0751, 0.0294, 0.4536], ["O", 0.1677, 0.4542, 0.7408], ["O", 0.7304, 0.7218, 0.9129], ["O", 0.1084, 0.1232, 0.9812], ["Ta", 0.3018, 0.6898, 0.6698], ["O", 0.1866, 0.513, 0.8874], ["O", 0.7539, 0.4882, 0.9504], ["Ta", 0.6228, 0.386, 0.8723]]}, "structure_after_r2scan": {"lattice_angstrom": [[11.361, 0.0, 0.0], [0.0, 11.361, 0.0], [0.0, 0.0, 34.142]], "sites_fractional": [["Ge", 0.9914, 0.98, 0.4123], ["Ge", 0.2715, 0.2597, 0.4156], ["Ge", 0.9772, 0.4775, 0.4146], ["Ge", 0.2745, 0.765, 0.4107], ["Ge", 0.49, 0.9744, 0.4197], ["Ge", 0.754, 0.2452, 0.42], ["Ge", 0.4823, 0.4682, 0.41], ["Ge", 0.7842, 0.7777, 0.4146], ["Ge", 0.1257, 0.3711, 0.3764], ["Ge", 0.3813, 0.1153, 0.3772], ["Ge", 0.1299, 0.8719, 0.3721], ["Ge", 0.3787, 0.6199, 0.3725], ["Ge", 0.6339, 0.3644, 0.3746], ["Ge", 0.8768, 0.1265, 0.3762], ["Ge", 0.6301, 0.8778, 0.3762], ["Ge", 0.8799, 0.6259, 0.3744], ["Ge", 0.0016, 0.2481, 0.3334], ["Ge", 0.2519, 0.003, 0.3326], ["Ge", 0.0019, 0.7488, 0.3317], ["Ge", 0.2475, 0.4976, 0.3328], ["Ge", 0.5006, 0.2461, 0.3336], ["Ge", 0.7514, 0.0032, 0.3334], ["Ge", 0.506, 0.7501, 0.3332], ["Ge", 0.749, 0.5012, 0.3334], ["Ge", 0.125, 0.125, 0.2912], ["Ge", 0.375, 0.375, 0.2912], ["Ge", 0.125, 0.625, 0.2912], ["Ge", 0.375, 0.875, 0.2912], ["Ge", 0.625, 0.125, 0.2912], ["Ge", 0.875, 0.375, 0.2912], ["Ge", 0.625, 0.625, 0.2912], ["Ge", 0.875, 0.875, 0.2912], ["Ge", 0.0, 0.0, 0.2496], ["Ge", 0.25, 0.25, 0.2496], ["Ge", 0.0, 0.5, 0.2496], ["Ge", 0.25, 0.75, 0.2496], ["Ge", 0.5, 0.0, 0.2496], ["Ge", 0.75, 0.25, 0.2496], ["Ge", 0.5, 0.5, 0.2496], ["Ge", 0.75, 0.75, 0.2496], ["Ge", 0.125, 0.375, 0.208], ["Ge", 0.375, 0.125, 0.208], ["Ge", 0.125, 0.875, 0.208], ["Ge", 0.375, 0.625, 0.208], ["Ge", 0.625, 0.375, 0.208], ["Ge", 0.875, 0.125, 0.208], ["Ge", 0.625, 0.875, 0.208], ["Ge", 0.875, 0.625, 0.208], ["Ge", 0.0, 0.25, 0.1664], ["Ge", 0.25, 0.0, 0.1664], ["Ge", 0.0, 0.75, 0.1664], ["Ge", 0.25, 0.5, 0.1664], ["Ge", 0.5, 0.25, 0.1664], ["Ge", 0.75, 0.0, 0.1664], ["Ge", 0.5, 0.75, 0.1664], ["Ge", 0.75, 0.5, 0.1664], ["Ge", 0.125, 0.125, 0.1248], ["Ge", 0.375, 0.375, 0.1248], ["Ge", 0.125, 0.625, 0.1248], ["Ge", 0.375, 0.875, 0.1248], ["Ge", 0.625, 0.125, 0.1248], ["Ge", 0.875, 0.375, 0.1248], ["Ge", 0.625, 0.625, 0.1248], ["Ge", 0.875, 0.875, 0.1248], ["Ge", 0.0016, 0.9985, 0.0835], ["Ge", 0.2469, 0.2511, 0.0845], ["Ge", 0.0004, 0.4992, 0.0841], ["Ge", 0.244, 0.7576, 0.0826], ["Ge", 0.5004, 0.002, 0.0808], ["Ge", 0.7464, 0.2494, 0.0829], ["Ge", 0.4983, 0.508, 0.0824], ["Ge", 0.7434, 0.752, 0.0803], ["Ge", 0.1179, 0.3686, 0.0433], ["Ge", 0.3721, 0.1344, 0.0419], ["Ge", 0.134, 0.8921, 0.0382], ["Ge", 0.371, 0.6394, 0.0412], ["Ge", 0.6198, 0.3749, 0.0421], ["Ge", 0.8721, 0.12, 0.0441], ["Ge", 0.6123, 0.8744, 0.0344], ["Ge", 0.885, 0.6277, 0.0421], ["Ge", 0.0096, 0.2241, 0.0032], ["Ge", 0.2499, 0.035, 0.9933], ["Ge", 0.9877, 0.7752, 0.0016], ["Ge", 0.2546, 0.492, 0.0082], ["Ge", 0.4623, 0.2896, 0.0025], ["Ge", 0.7688, 0.9851, 0.0005], ["Ge", 0.4438, 0.7888, 0.9921], ["Ge", 0.7429, 0.5113, 0.0062], ["O", 0.2317, 0.7253, 0.9087], ["O", 0.0249, 0.039, 0.8041], ["Sr", 0.3992, 0.3561, 0.5073], ["Ta", 0.8759, 0.3751, 0.9191], ["O", 0.5393, 0.0763, 0.8064], ["Ta", 0.385, 0.176, 0.9059], ["Ta", 0.5166, 0.8325, 0.6435], ["O", 0.0366, 0.1192, 0.6171], ["O", 0.6389, 0.6286, 0.9954], ["Ta", 0.6279, 0.6165, 0.4877], ["Ta", 0.6393, 0.1102, 0.486], ["Ta", 0.6815, 0.7383, 0.8109], ["O", 0.6936, 0.711, 0.7531], ["Sr", 0.1525, 0.9542, 0.641], ["O", 0.2765, 0.296, 0.8885], ["Ta", 0.5536, 0.0018, 0.7607], ["Sr", 0.3808, 0.6217, 0.8717], ["O", 0.732, 0.009, 0.5143], ["O", 0.5679, 0.6947, 0.8451], ["O", 0.3537, 0.0684, 0.868], ["O", 0.918, 0.8845, 0.7606], ["O", 0.3783, 0.3671, 0.4308], ["O", 0.5855, 0.414, 0.8234], ["O", 0.5491, 0.5081, 0.9037], ["O", 0.7379, 0.8693, 0.8345], ["O", 0.8925, 0.8762, 0.4365], ["Ta", 0.9855, 0.1307, 0.85], ["O", 0.8923, 0.2807, 0.5632], ["O", 0.866, 0.3791, 0.4298], ["O", 0.2485, 0.5409, 0.6547], ["Ta", 0.2285, 0.0116, 0.741], ["Ta", 0.8759, 0.0472, 0.7751], ["O", 0.9464, 0.2611, 0.8872], ["O", 0.0137, 0.413, 0.6693], ["O", 0.5345, 0.1959, 0.514], ["O", 0.5229, 0.6923, 0.5169], ["O", 0.1804, 0.5542, 0.9672], ["Sr", 0.5042, 0.4629, 0.6755], ["Ta", 0.4359, 0.1143, 0.6701], ["O", 0.1124, 0.2337, 0.8353], ["O", 0.2285, 0.7124, 0.5351], ["O", 0.9187, 0.7163, 0.7057], ["O", 0.5106, 0.8471, 0.5921], ["O", 0.9188, 0.1579, 0.7414], ["O", 0.2915, 0.0936, 0.9447], ["O", 0.4917, 0.2494, 0.9528], ["Ta", 0.1214, 0.4479, 0.6339], ["O", 0.489, 0.2575, 0.6593], ["O", 0.7149, 0.2714, 0.9167], ["O", 0.5311, 0.0552, 0.9189], ["O", 0.4882, 0.7193, 0.9457], ["O", 0.7287, 0.7217, 0.4597], ["Ta", 0.0373, 0.7948, 0.737], ["O", 0.4581, 0.6696, 0.6522], ["O", 0.0201, 0.5312, 0.4615], ["O", 0.3814, 0.8586, 0.4311], ["O", 0.2446, 0.9684, 0.5062], ["Sr", 0.5371, 0.9364, 0.8619], ["Ta", 0.3078, 0.5109, 0.7576], ["O", 0.346, 0.8416, 0.8398], ["O", 0.5215, 0.9865, 0.4703], ["O", 0.7033, 0.5478, 0.6892], ["O", 0.0855, 0.9593, 0.7164], ["O", 0.3605, 0.3992, 0.9862], ["O", 0.6695, 0.7911, 0.6684], ["O", 0.8715, 0.869, 0.9864], ["Ta", 0.3542, 0.8006, 0.789], ["O", 0.9218, 0.3004, 0.968], ["O", 0.0138, 0.0875, 0.5277], ["O", 0.8132, 0.6298, 0.8188], ["O", 0.2241, 0.4798, 0.5053], ["O", 0.3372, 0.6389, 0.7985], ["Ta", 0.2788, 0.2464, 0.5985], ["Ta", 0.1597, 0.0945, 0.4969], ["O", 0.7157, 0.0032, 0.754], ["O", 0.2244, 0.1486, 0.7664], ["O", 0.2062, 0.7012, 0.4521], ["Ta", 0.9753, 0.6135, 0.8256], ["O", 0.0159, 0.6939, 0.8703], ["O", 0.3368, 0.8925, 0.9764], ["O", 0.0375, 0.4633, 0.8285], ["O", 0.0417, 0.6811, 0.7805], ["O", 0.0173, 0.0127, 0.8854], ["O", 0.2179, 0.7494, 0.6183], ["Sr", 0.8772, 0.862, 0.9101], ["O", 0.6373, 0.1237, 0.4264], ["O", 0.421, 0.408, 0.7414], ["O", 0.511, 0.2564, 0.875], ["O", 0.532, 0.8368, 0.7858], ["O", 0.3591, 0.8618, 0.666], ["O", 0.0598, 0.5758, 0.6036], ["O", 0.4947, 0.1203, 0.7267], ["Ta", 0.1105, 0.7144, 0.5752], ["O", 0.5367, 0.5093, 0.4574], ["O", 0.7149, 0.5282, 0.52], ["Sr", 0.2167, 0.9305, 0.8976], ["O", 0.2048, 0.1839, 0.5476], ["O", 0.3449, 0.6389, 0.7219], ["Sr", 0.8682, 0.4, 0.5052], ["O", 0.1196, 0.3404, 0.5872], ["Sr", 0.9037, 0.8969, 0.5171], ["O", 0.2928, 0.4161, 0.8127], ["O", 0.3392, 0.1019, 0.6195], ["Ta", 0.0245, 0.1994, 0.5715], ["O", 0.8328, 0.1264, 0.8247], ["Sr", 0.4455, 0.2648, 0.7964], ["Ta", 0.1442, 0.6104, 0.4937], ["O", 0.7813, 0.4394, 0.8754], ["Ta", 0.1815, 0.3782, 0.8504], ["O", 0.9832, 0.4976, 0.9186], ["Sr", 0.0863, 0.2742, 0.7175], ["O", 0.6446, 0.1467, 0.9992], ["O", 0.0202, 0.7376, 0.9515], ["O", 0.7587, 0.0214, 0.9478], ["O", 0.2759, 0.0812, 0.6928], ["O", 0.0157, 0.6533, 0.5286], ["Ta", 0.1143, 0.6206, 0.9222], ["O", 0.1985, 0.8504, 0.7712], ["O", 0.1525, 0.753, 0.6963], ["O", 0.0292, 0.8524, 0.5788], ["O", 0.5469, 0.9984, 0.6583], ["O", 0.2328, 0.3123, 0.6478], ["O", 0.3838, 0.9365, 0.7498], ["Ta", 0.6418, 0.1479, 0.9457], ["Sr", 0.4183, 0.8648, 0.526], ["Ta", 0.7508, 0.691, 0.7029], ["O", 0.2389, 0.2136, 0.4651], ["O", 0.7565, 0.2379, 0.4729], ["O", 0.3874, 0.3425, 0.5797], ["Ta", 0.6275, 0.6215, 0.9391], ["O", 0.0636, 0.0369, 0.4543], ["O", 0.1684, 0.456, 0.7422], ["O", 0.7224, 0.7232, 0.9158], ["O", 0.1037, 0.1126, 0.9847], ["Ta", 0.292, 0.6984, 0.6689], ["O", 0.1928, 0.5131, 0.8837], ["O", 0.7518, 0.4873, 0.9534], ["Ta", 0.6223, 0.3861, 0.8733]]}, "definitions": "The barrier for holes is the channel's valence edge less the insulator's, and that for electrons is the insulator's conduction edge less the channel's. By our own rule, the glass's valence edge passes over one filled level for every 20 anions, which in oxides usually puts it 0.2 to 0.7 eV under the highest, and with nitrogen can put it further. Its conduction edge passes over up to as many empty levels that are spread over fewer than ten atoms.", "run_times": ["r²SCAN and HSE06 on the channel's crystal in our DFT code (8 atoms): 44 s on 16 vCPUs (Intel Xeon).", "melt, quench and vibrations of the glass with PET-MAD, 6 runs (97 atoms): 880 to 2,720 s each on 4 vCPUs (AMD EPYC, Intel Xeon).", "r²SCAN relaxation of the glass in our DFT code, 6 runs (97 atoms): 278 to 784 s each on 16 vCPUs (AMD EPYC, Intel Xeon).", "levels of the glass in our DFT code, once with HSE06 and twice with dielectric-dependent PBE0, 6 runs (97 atoms): 227 to 385 s each on 16 vCPUs (AMD EPYC, Intel Xeon).", "melt and quench of the insulator on the channel with PET-MAD, 10 runs (226 atoms): 531 to 2,724 s each on 16 vCPUs (AMD EPYC, Intel Xeon).", "r²SCAN relaxation of the stack in our DFT code, 10 runs (226 atoms): 193 to 867 s each on 16 vCPUs (AMD EPYC, Intel Xeon)."]}